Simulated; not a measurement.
{"formula": "CrBr2", "space_group": "C2/m", "property": "refractive index and optical absorption", "method": {"name": "r²SCAN+U+rVV10 by independent particles, moved to HSE06's gap, without excitons, local fields, phonons or spin–orbit coupling", "program": "dft", "known_error": "We have no test on magnets, and in our tests on 54 other crystals with direct gaps over 1.2 eV, it missed the refractive index measured below the gap by 3% on average."}, "notes": ["In a magnet one shift for all transitions is crude, and those within an ion's own shell, which colour many such crystals, are missing. Its magnetic order, with its orbitals, has less symmetry than the given structure, and so adds to any difference between polarisations. Domains, or warmth, would average that part out. Local fields would lower the index and the absorption most for light polarised perpendicular to its layers. In our tests on four layered semiconductors, that index less the one within the layers was 0.2 to 0.6 too high, so a large birefringence may be half the real one, and a small one many times too small or of the wrong sign.", "The onsets share the error of HSE06's gap. In our tests on 44 magnetic insulators of 3d metals, HSE06 missed the measured gap, mostly an edge of absorption, by 0.7 eV on average, and was usually too wide.", "The remaining notes are on the crystal's structure and ground state.", "In our tests on five chlorides and bromides, the gap in r²SCAN with a U was up to 1.5 eV too narrow.", "r²SCAN+U+rVV10 can choose the wrong magnetic order, or give one to a crystal that really has none."], "caution": "The crystal's structure or ground state is in some doubt; see the notes after the results.", "values": {"refractive_index_at_long_wavelengths": 1.94, "electronic_permittivity": 3.75, "refractive_index_at_589_nm": 1.98, "refractive_index_at_589_nm_by_polarisation": {"at 42° from a": 1.88, "at 46° from c": 2.01, "at 3° from b": 2.06}, "birefringence_at_long_wavelengths": 0.165, "birefringence_at_589_nm": 0.185, "abbe_number": 26, "onset_of_direct_absorption_at_1_per_μm_eV": 3.23, "onset_above_band_gap_eV": 0.07, "onset_of_direct_absorption_at_10_per_μm_eV": 4.74, "direct_absorption_at_589_nm_per_μm": 0, "efficiency_of_an_ideal_solar_cell_0.5_μm_thick_by_direct_absorption_percent": 1.7}, "structure": {"cell": {"a": 7.079, "b": 3.64, "c": 6.236, "beta": 94.62}, "sites": [["Cr", "2a", 0, 0, 0], ["Br", "4i", 0.3511, 0, 0.756]], "relaxed_in": "r²SCAN+U+rVV10 (U = 1 eV on Cr)", "starting_structure": "a calculated one from the Materials Project"}, "ground_state": {"method": "r²SCAN+U+rVV10", "program": "dft", "energy_above_hull_meV_per_atom": 0, "magnetic_order": "antiferromagnetic"}, "notes_on_the_results": {"notes": ["Every transition is moved up by 1.55 eV, which makes the least direct gap 3.19 eV, as in HSE06. The band gap in HSE06 is 3.17 eV, and without phonons nothing is absorbed between the two.", "The transition across r²SCAN+U+rVV10's least direct gap is forbidden or nearly so: its Kane energy 2|p|²/m is under 0.01 eV. The first transition at that point whose mean Kane energy is 1 eV or more lies 2.55 eV higher.", "Some polarisation reaches 1 per μm at 3.21 eV, and each has done so by 4.16 eV. But they don't all reach it at once until 5.20 eV.", "Up to 10 eV, the mean ε₂, smoothed, has peaks of 0.33 at 3.4 eV, 0.75 at 4.8 eV, 3.2 at 5.7 eV and 4.6 at 8.0 eV.", "Sunlight (AM1.5G) offers 1.2 mA/cm² above the band gap of 3.17 eV, of which a film 500 nm thick on a mirror, with no reflection at its front, absorbs 0.6. With only the radiative loss of a perfect absorber with that gap, a film's efficiency would be 1.7%.", "The remaining notes are on the crystal's structure and ground state.", "The lowest calculated mixture of competing phases rests on the fitted energy of Cr, with which that metal's compounds are usually off by 0.1 eV for each of its atoms, and seldom by over 0.3. Alloys and other metal-rich compounds of Cr are left out in r²SCAN+U+rVV10, and one of them might lower the mixture.", "In its magnetic order, a distortion shifts atoms by up to 0.02 Å, which is averaged out in the structure that is given."]}, "run_times": {"this_property": ["HSE06 single point with band energies (12 atoms, 36 k-points, bands at 7 k-points, spin-polarised): 3.3 min on 16 vCPUs (AMD EPYC).", "r²SCAN+U+rVV10 single point with independent-particle optics, 2 runs (12 atoms, 144 k-points, spin-polarised): 43 s (1 k-point for the optics, 42 empty bands) and 7.5 min (78 empty bands) on 16 vCPUs (AMD EPYC).", "Together these used 3.1 vCPU-hours."]}}